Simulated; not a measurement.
{"formula": "Rb3OI", "space_group": "P6_3/mmc", "property": "Bader charges", "method": {"name": "r²SCAN+rVV10, with Bader's analysis of the density", "program": "our DFT code", "known_error": "In our tests on over 100 crystals, our DFT code's and VASP's mean charges of an element differed by 0.01 e in the median, and by about 0.3 e at most, in perchlorates, where our DFT code's match a calculation with all the electrons."}, "notes": ["A Bader charge is not an oxidation state: in a salt it's usually smaller, and in an alloy it also counts how the atoms share the space.", "Our own script averages the atoms' charges, and gives any maximum of the density on a bond between two like atoms of a non-metal or metalloid to those atoms.", "The values leave out spin–orbit coupling."], "caution": "The crystal's structure or ground state is in some doubt; see the notes after the results.", "structure": {"cell": {"a": 7.791, "c": 19.531}, "sites": [["Rb", "6h", 0.4833, 0.9666, 0.25], ["Rb", "12k", 0.166, 0.332, 0.0812], ["O", "2a", 0, 0, 0], ["O", "4f", "1/3", "2/3", 0.1599], ["I", "2b", 0, 0, 0.25], ["I", "4f", "1/3", "2/3", 0.5854]], "relaxed_in": "r²SCAN+rVV10", "starting_structure": "a calculated one from the Materials Project"}, "values": {"mean_charges_e": {"Rb": 0.77, "O": -1.5, "I": -0.82}, "mean_basin_volumes_Å3": {"Rb": 29.7, "O": 20.5, "I": 61.6}}, "ground_state": {"method": "r²SCAN+rVV10", "program": "our DFT code", "energy_above_hull_meV_per_atom": 0, "magnetic_order": "none"}, "notes_on_the_results": {"notes": ["The remaining notes are on the crystal's structure and ground state.", "At its size, the gap in r²SCAN+rVV10 is typically 20 to 40% too narrow, by our tests, and can be under half the real one."]}, "run_times": {"this_property": ["Our DFT code, r²SCAN+rVV10 single point with Bader charges (30 atoms, 50 k-points): 26 s on 16 vCPUs (AMD EPYC)."]}}